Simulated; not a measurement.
{"formula": "V3Au2", "space_group": "I4/mmm", "property": "optical response and colour of a metal", "method": {"name": "r²SCAN", "program": "dft", "known_error": "In our tests on 21 metals, its reflectance near 633 nm missed the measured one by 4 percentage points in the median, but by 19 to 28 in copper, TiN and AuAl₂, and in an earlier test by 38 in VN."}, "notes": ["The spectrum is that of independent particles, without local fields or spin–orbit coupling. The free electrons' damping isn't calculated, but taken as 0.1 eV. The transitions between bands are smeared by 0.1 eV, and their lifetimes, which would smooth peaks and dips, are left out.", "A reflectance is a flat surface's at normal incidence, and the colour is that of its mirror reflection in daylight. They and ε are means over polarisations. The film is free-standing and has that mean ε, and the sunlight is AM1.5G. The sphere is far smaller than the wavelength, and a value for a range is a mean over photon energy. The dip is the lowest clear local minimum from 390 to 750 nm, and its place is only rough.", "r²SCAN puts the filled d bands of Au too high, so any transitions from them begin too low, in a true metal by some tenths of an eV. These are the figures of the magnetic order that is given, and can change much with that order. The plasma energy and colour can be far off if the moments are false.", "The lowest plasmon is taken as the first energy at which ε₁ rises through zero with an ε₂ under 2, or under 5 if that zero is sharp. The strongest peak of energy loss can lie far higher. Over 8 eV ε₁ often grazes zero, so the plasmon can be many eV wide, and another zero could have counted. Its energy hasn't been tested against measurement.", "The remaining notes are on the crystal's structure and ground state.", "r²SCAN can give a metal moments that are too large, or that the real one lacks, and can choose the wrong order."], "structure": {"cell": {"a": 3.114, "c": 15.664}, "sites": [["V", "2a", 0, 0, 0], ["V", "4e", 0, 0, 0.4126], ["Au", "4e", 0, 0, 0.1897]], "relaxed_in": "r²SCAN", "starting_structure": "a calculated one from the Open Quantum Materials Database"}, "values": {"unscreened_plasma_energy_of_free_electrons_eV": 3.81, "polarisation_of_plasmon_and_onset": "across c", "lowest_plasmon_eV": 12.77, "interband_onset_eV": null, "reflectance_percent": {"450 nm": 60, "550 nm": 61, "633 nm": 57, "650 nm": 57}, "permittivity_at_633_nm": {"ε1": 5.7, "ε2": 29}, "dip_in_reflectance": {"wavelength_nm": 660, "reflectance_percent": 57}, "interband_ε2": {"0.5 eV": 71, "0.75 eV": 46, "1 eV": 37, "1.25 eV": 34, "1.5 eV": 32, "2 eV": 30, "3 eV": 16, "5 eV": 9.5}, "colour_CIELAB": {"L*": 82, "a*": -2, "b*": 0, "C*": 2}, "sunlight_absorbed_by_an_opaque_piece_percent": 39, "daylight_through_a_10_nm_film_percent": 14, "width_of_hyperbolic_range_eV": null, "absorption_of_a_small_sphere_in_water_um2_per_um3": {"400 to 700 nm": 11, "700 to 1350 nm": 4.0}, "mean_interband_ε2_from_800_to_2500_nm": 42}, "ground_state": {"method": "r²SCAN", "program": "dft", "energy_above_hull_meV_per_atom": 16, "magnetic_order": "antiferromagnetic"}, "notes_on_the_results": {"notes": ["The free electrons' plasma energy is 3.81 eV (4.2 across c and 2.9 along c). The plasmon is given for light polarised across c, where the crystal conducts best. That polarisation's ε₁ first rises through zero at 1.02 eV, but with an ε₂ of 40 that is too damped to count as a plasmon. The lowest zero that is sharp, or has little loss, is the plasmon at 12.77 eV.", "For light polarised across c, the ε₂ of the transitions between bands is already over 1 at 0.3 eV, the lowest energy that is looked at, so no onset is given. A clear window, in which it stays under 1 just above the plasmon, is looked for only where the plasmon lies under 5 eV.", "At 633 nm, depending on the polarisation, it reflects 58% across c and 56% along c, a contrast of 2 points.", "The absorption of a small sphere of it in water has no strong, clear peak between 0.5 and 5 eV, but rises to 56 μm² per μm³ by 5 eV. The sphere's plasmon needs ε₁ near −3.5 and a small ε₂.", "From 0.72 eV to 1.03 eV, ε₁ is negative for one polarisation and positive for another, and that is the widest of several such stretches. But to count as hyperbolic it has to be larger in size than ε₂ in both, and no such range is 0.05 eV wide. Within that stretch it comes nearest at 0.91 eV, where ε is −4.4 + 42i across c and 7.4 + 36i along c.", "The order of its spins splits polarisations that the structure makes alike, so its contrast between polarisations and any hyperbolic range may owe something to that order, and aren't given as values."]}, "run_times": {"this_property": ["r²SCAN single point with independent-particle optics (10 atoms, 576 k-points, 77 empty bands, spin-polarised): 12 min on 16 vCPUs (AMD EPYC)."]}}